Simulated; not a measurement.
{"formula": "KZnF3", "space_group": "Pm-3m", "property": "the volume at which its energy is least, and the bulk modulus", "method": {"name": "AFQMC on the volume, starting from the crystal as relaxed in r²SCAN", "program": "Our DFT code; VASP 6.6.1", "by_quantity": ["bulk modulus: AFQMC, under hydrostatic pressure; in a supercell of 5 atoms, carried to the infinite crystal by the RPA", "volume: AFQMC; in a supercell of 5 atoms, carried to the infinite crystal by the RPA"], "in_general": "Auxiliary-field quantum Monte Carlo (AFQMC), without a constraint, in a supercell of up to 168 electrons, carried to the infinite crystal by Hartree–Fock and the random-phase approximation (RPA). It takes three volumes, without vibrations. For twelve simple crystals its volumes lay 0.9% above the measurements in Goldzak et al. (2022) on average, and r²SCAN's 1.2%. Its bulk moduli missed by 2% (at most 8%), and r²SCAN's by 3%. Our DFT code does the random walk, with harder atomic datasets than a ground state's, at their own cutoff. VASP gives Hartree–Fock and the RPA. Our own scripts choose the supercells, extrapolate in the basis and the k-mesh, and add the parts.", "caveats": ["Our DFT code calculated the energy by auxiliary-field quantum Monte Carlo (AFQMC) at 11.99, 13.25 and 14.64 Å³ per atom, in a supercell of 5 atoms at one k-point, with a basis made from PBEsol's orbitals. VASP carried it to the infinite crystal by the random-phase approximation (RPA) on Hartree–Fock orbitals.", "The errors are judged from the walk's noise, and from our tests on other crystals against measurements and in larger supercells."]}, "notes": ["Our DFT code calculated the energy by auxiliary-field quantum Monte Carlo (AFQMC) at 11.99, 13.25 and 14.64 Å³ per atom, in a supercell of 5 atoms at one k-point, with a basis made from PBEsol's orbitals. VASP carried it to the infinite crystal by the random-phase approximation (RPA) on Hartree–Fock orbitals.", "The errors are judged from the walk's noise, and from our tests on other crystals against measurements and in larger supercells. The curve's shape is r²SCAN's: the volume takes only its slope from AFQMC, and the bulk modulus its curvature too."], "structure": {"cell": {"a": 4.046}, "sites": [["K", "1a", 0, 0, 0], ["Zn", "1b", 0.5, 0.5, 0.5], ["F", "3c", 0, 0.5, 0.5]], "relaxed_in": "r²SCAN", "starting_structure": "a measured one from the Crystallography Open Database"}, "values": {"volume_by_AFQMC_in_Å³_per_atom": 13.31, "correction_by_AFQMC_to_the_volume_in_%": 0.5, "bulk_modulus_by_AFQMC_in_GPa": 73}, "notes_on_the_results": {"notes": ["Volume by AFQMC: 13.31 ± 0.19 Å³ per atom, with the atoms at rest, which is 0.5% larger than r²SCAN's 13.25. That makes a = 4.052 ± 0.019 Å. The difference is no more than the error, so it doesn't settle which volume is the larger.", "Bulk modulus by AFQMC: 73 ± 7 GPa, at that volume. On the same path r²SCAN gives 84 GPa, at its own volume.", "From the smallest volume to the largest, AFQMC's energy changes by −12 meV per atom, and r²SCAN's by −6. Of AFQMC's, Hartree–Fock gives −60, the RPA's correlation 53 and the walk −5.", "Found in the same way, and set against r²SCAN's, the volume with Hartree–Fock alone is about 4% larger, and with the RPA on Hartree–Fock orbitals it is about the same."], "on_the_method": {"uncertainty_of_the_calculation": {"bulk modulus": "7.0 GPa", "volume": "0.19 Å³ per atom"}}}, "run_times": {"this_calculation": ["Our DFT code, PBEsol ground state (5 atoms, 3×3×3 k-mesh): 2 s on 4 vCPUs (Intel Xeon).", "Our DFT code, r²SCAN relaxation in a fixed cell, 3 runs (5 atoms, 9×9×9 k-mesh, 1 step): 3 to 6 s each on 4 vCPUs, summing to 13 s.", "Our DFT code, free-projection AFQMC energy with its PBEsol orbitals, 3 runs (5 atoms, 1 k-point, 40 correlated electrons, 130 orbitals): from 93 s (statistical error of 1.3 meV per atom) to 1.9 min (statistical error of 1.2 meV per atom) on 16 vCPUs (AMD EPYC), summing to 5.2 min."]}}